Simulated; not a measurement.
{"material": "Cu(001) on SiO₂(111) (α-cristobalite structure)", "family": "metal films on oxides and halides", "design": {"metal": "Cu(001)", "substrate": "cristobalite-SiO2(111)"}, "interface": "Cu(001) on SiO₂(111) (α-cristobalite structure)", "metal_structure": "fcc", "model": "A clean film on a clean face, at 0 K. It is strained to a common cell with at least six of its atoms to a layer, and never to a smaller one or a multiple of that, even where the two lattices match, so it usually meets the face at many different sites. The work of adhesion is the work to part them, or twice the metal's surface energy if that is less. The contact angle follows from it by the Young–Dupré equation.", "method": "r²SCAN+rVV10 with PAW, in the DFT code. The learned potential PET-MAD searched for the face's reconstruction and the film's placing, and DFT relaxed the lowest that it found, with the ceramic's lower half held and the film's outer layers rigid. There is no dipole correction. The film was laid on two reconstructions. The first is from a search of the face's smallest cell, and the second is the lowest that fits this cell from further searches, of larger cells too. The work is counted from the more stable interface, which is the second, to the lower of the two bare slabs and of the two free films. The structures, the distances and the work before the sides relax are that interface's. Each material's crystal, the ceramic's surface energy and the metal's were calculated once beforehand, and aren't among this design's timed runs. The crystals are from the DFT code, and a surface energy whose method isn't given above is from the DFT code.", "check_against_measurements": {"summary": "The work of adhesion was compared with published wetting, mostly read at second hand (Harding 1970, Ogino 1973, Li 1992, Gladkikh 2015, and others). Nearly all is of liquid drops, whose works were divided by 0.78, the median ratio of the liquids' measured tensions to the calculated surface energies. On 46 pairs, changes were 0.73 J/m² off, against 0.84 for predicting none, but changes of substrate alone were no better than predicting none, and Fe, Co and Ni on silica came out about 1 J/m² too low. So the least change is supported only for a change of metal. A single contact angle, fitted to all pairs, does better, at 0.60. Pairs that reacted in the laboratory were left out, though some are allowed here, such as Ti on MgO. The angle was not scored, and the height and the barrier are unchecked. Three pairs that were found later, on Y₂O₃ and BaTiO₃, were missed by 0.4 to 0.6 J/m², and leave those figures nearly as they are. Only 16 of the listed crystals were compared, so the rest are unchecked, as are films of Sb, Bi and compounds.", "properties": {"work of adhesion": {"bar": "missed, with an error in a change of 0.73 J/m² where at most 0.45 was allowed, and 73% of signs right where 80% were needed", "least_change_taken_as_resolved": "0.8 J/m²"}}, "failed": {"a work of adhesion's change between two substrates": "an error in a change of 0.68 J/m², against a bar of 0.45 and 0.60 for predicting no change"}}, "caution": "Some of these results are doubtful; see the notes after them.", "work_of_adhesion_J_per_m2": 0.31, "work_to_part_J_per_m2": 0.31, "work_to_part_before_sides_relax_J_per_m2": 0.33, "work_to_part_by_PET_MAD_J_per_m2": 0.2, "given_back_as_sides_relax_J_per_m2": {"film": 0.01, "ceramic": 0.01}, "contact_angle_degrees": 148, "metal_surface_energy_J_per_m2": 2.02, "ceramic_surface_energy_mean_of_both_faces_J_per_m2": null, "first_layer_above_highest_ceramic_atom_angstrom": 2.36, "first_layer_to_nearest_ceramic_atom": {"Cu–Si": {"least_angstrom": 3.37, "mean_angstrom": 3.81, "film_atoms": 8, "film_atoms_near_the_least": 3, "near_means_within_angstrom": 0.35}, "Cu–O": {"least_angstrom": 2.35, "mean_angstrom": 3.08, "film_atoms": 8, "film_atoms_near_the_least": 2, "near_means_within_angstrom": 0.35}}, "in_the_top_angstrom_of_a_cell_of_the_bare_face": "3 O and 2 Si, for the reconstruction under the film", "area_angstrom2": 52.5, "film_principal_strains": [0.0647, -0.0276], "angle_as_laid_between_film_shortest_in_plane_bond_and_face_shortest_repeat_degrees": 47.6, "k_mesh": [4, 4, 1], "electron_barrier_with_HSE06_edges_eV": 2.21, "ceramic_HSE06_gap_on_its_mesh_eV": 7.63, "barrier_range_over_the_middle_atoms_eV": 0.45, "barrier_definition": "The bulk's HSE06 conduction edge, lined up on the electrostatic potential at the slab's middle atoms, less the slab's r²SCAN+rVV10 Fermi level. The range is the span of those atoms' line-ups. That span is between single sites of a thin, relaxed slab, and isn't the mean's error. In 173 test designs the innermost atoms alone moved the mean by at most about 0.25 eV.", "crystals": ["SiO₂ is indexed in P41212, with a = 4.897 Å, c = 6.746 Å, as DFT relaxed it. It started from the Crystallography Open Database's entry 9009686, which PET-MAD relaxed first."], "structure_relaxed_by_PET_MAD": {"cell_angstrom": [[6.925, 0.0, 0.0], [-3.463, 7.583, 0.0], [0.0, 0.0, 30.296]], "elements": ["Si", "O", "O", "O", "Si", "O", "O", "O", "Si", "O", "Si", "O", "Si", "O", "O", "O", "Si", "O", "O", "O", "Si", "O", "Si", "O", "Si", "O", "O", "O", "Si", "O", "O", "O", "Si", "O", "Si", "O", "Si", "O", "O", "O", "Si", "O", "O", "O", "Si", "O", "Si", "O", "Cu", "Cu", "Cu", "Cu", "Cu", "Cu", "Cu", "Cu", "Cu", "Cu", "Cu", "Cu", "Cu", "Cu", "Cu", "Cu", "Cu", "Cu", "Cu", "Cu", "Cu", "Cu", "Cu", "Cu", "Cu", "Cu", "Cu", "Cu", "Cu", "Cu", "Cu", "Cu"], "positions_angstrom": [[4.87, 2.553, 6.587], [4.514, 3.784, 5.529], [-0.776, 6.009, 5.5], [5.914, 1.303, 6.311], [-2.127, 5.378, 5.773], [3.436, 1.876, 6.882], [-1.386, 3.483, 7.754], [3.511, 6.26, 6.253], [6.654, 0.058, 7.12], [1.288, 3.142, 7.768], [2.195, 1.812, 7.914], [1.179, 0.565, 7.672], [0.019, 3.789, 8.517], [0.3, 5.366, 8.651], [2.214, 7.22, 8.347], [2.909, 1.812, 9.36], [1.39, 6.3, 9.413], [-0.203, 3.077, 9.958], [2.387, 5.367, 10.265], [0.516, 7.231, 10.412], [3.456, 1.141, 10.718], [4.715, 4.555, 10.861], [-1.303, 3.244, 11.119], [4.715, 1.932, 11.377], [3.463, 5.339, 11.508], [-2.98, 6.811, 11.941], [2.324, 1.108, 11.834], [-0.602, 3.447, 12.596], [1.426, 0.208, 12.783], [2.647, 4.7, 12.764], [-1.147, 6.929, 13.858], [0.55, 1.266, 13.594], [-0.105, 2.684, 13.918], [2.104, 6.165, 15.04], [2.286, 4.667, 14.328], [1.006, 3.698, 14.609], [-1.145, 7.08, 15.468], [3.361, 0.73, 15.841], [5.597, 2.2, 14.923], [3.661, 4.138, 15.034], [4.726, 1.605, 16.158], [-1.144, 5.506, 16.099], [5.535, 0.434, 16.998], [4.614, 3.016, 17.085], [4.47, 4.522, 16.387], [0.856, 0.006, 15.954], [2.934, 6.83, 16.296], [3.395, 5.511, 17.215], [6.632, 1.462, 19.527], [9.978, 1.498, 19.542], [8.278, 3.385, 19.53], [6.583, 5.278, 19.512], [8.357, -0.406, 19.532], [4.873, 3.335, 19.421], [10.022, 5.298, 19.411], [11.712, -0.371, 19.5], [6.567, -0.42, 21.204], [10.045, -0.414, 21.252], [8.299, 1.497, 21.262], [6.544, 3.391, 21.219], [4.817, 5.266, 21.194], [11.77, 1.496, 21.21], [10.061, 3.406, 21.194], [8.334, 5.285, 21.207], [6.573, 1.494, 23.016], [10.036, 1.494, 23.016], [8.304, 3.39, 23.016], [6.573, 5.285, 23.016], [8.304, -0.402, 23.016], [4.842, 3.39, 23.016], [10.036, 5.285, 23.016], [11.767, -0.402, 23.016], [6.573, -0.402, 24.796], [10.036, -0.402, 24.796], [8.304, 1.494, 24.796], [6.573, 3.39, 24.796], [4.842, 5.285, 24.796], [11.767, 1.494, 24.796], [10.036, 3.39, 24.796], [8.304, 5.285, 24.796]]}, "structure_relaxed_by_DFT": {"cell_angstrom": [[6.925, 0.0, 0.0], [-3.463, 7.583, 0.0], [0.0, 0.0, 30.296]], "elements": ["Si", "O", "O", "O", "Si", "O", "O", "O", "Si", "O", "Si", "O", "Si", "O", "O", "O", "Si", "O", "O", "O", "Si", "O", "Si", "O", "Si", "O", "O", "O", "Si", "O", "O", "O", "Si", "O", "Si", "O", "Si", "O", "O", "O", "Si", "O", "O", "O", "Si", "O", "Si", "O", "Cu", "Cu", "Cu", "Cu", "Cu", "Cu", "Cu", "Cu", "Cu", "Cu", "Cu", "Cu", "Cu", "Cu", "Cu", "Cu", "Cu", "Cu", "Cu", "Cu", "Cu", "Cu", "Cu", "Cu", "Cu", "Cu", "Cu", "Cu", "Cu", "Cu", "Cu", "Cu"], "positions_angstrom": [[4.87, 2.553, 6.587], [4.514, 3.784, 5.529], [-0.776, 6.009, 5.5], [5.914, 1.303, 6.311], [-2.127, 5.378, 5.773], [3.436, 1.876, 6.882], [-1.386, 3.483, 7.754], [3.511, 6.26, 6.253], [6.654, 0.058, 7.12], [1.288, 3.142, 7.768], [2.195, 1.812, 7.914], [1.179, 0.565, 7.672], [0.019, 3.789, 8.517], [0.3, 5.366, 8.651], [2.214, 7.22, 8.347], [2.909, 1.812, 9.36], [1.39, 6.3, 9.413], [-0.203, 3.077, 9.958], [2.387, 5.367, 10.265], [0.516, 7.231, 10.412], [3.456, 1.141, 10.718], [4.715, 4.555, 10.861], [-1.303, 3.244, 11.119], [4.715, 1.932, 11.377], [3.463, 5.339, 11.508], [-2.986, 6.819, 11.904], [2.308, 1.106, 11.805], [-0.584, 3.459, 12.57], [1.418, 0.206, 12.774], [2.647, 4.687, 12.74], [-1.152, 6.926, 13.825], [0.532, 1.272, 13.548], [-0.102, 2.692, 13.908], [2.106, 6.176, 14.989], [2.297, 4.671, 14.32], [1.018, 3.696, 14.58], [-1.137, 7.077, 15.45], [3.367, 0.74, 15.772], [5.594, 2.21, 14.876], [3.676, 4.148, 14.994], [4.727, 1.614, 16.125], [-1.134, 5.501, 16.05], [5.546, 0.447, 16.937], [4.613, 3.019, 17.027], [4.473, 4.53, 16.368], [0.858, 0.01, 15.895], [2.939, 6.835, 16.262], [3.396, 5.52, 17.159], [6.613, 1.466, 19.541], [9.993, 1.485, 19.547], [8.281, 3.375, 19.526], [6.578, 5.276, 19.518], [8.346, -0.403, 19.544], [4.865, 3.354, 19.503], [10.021, 5.29, 19.479], [11.717, -0.392, 19.534], [6.568, -0.419, 21.212], [10.037, -0.42, 21.249], [8.299, 1.49, 21.251], [6.563, 3.387, 21.227], [4.829, 5.268, 21.207], [11.766, 1.488, 21.219], [10.041, 3.391, 21.206], [8.317, 5.274, 21.215], [6.571, 1.485, 22.991], [10.034, 1.485, 22.991], [8.302, 3.381, 22.991], [6.571, 5.276, 22.991], [8.302, -0.411, 22.991], [4.84, 3.381, 22.991], [10.034, 5.276, 22.991], [11.765, -0.411, 22.991], [6.571, -0.411, 24.771], [10.034, -0.411, 24.771], [8.302, 1.485, 24.771], [6.571, 3.38, 24.771], [4.84, 5.276, 24.771], [11.765, 1.485, 24.771], [10.034, 3.38, 24.771], [8.302, 5.276, 24.771]]}, "notes_on_the_results": {"warnings": ["The interface on the other reconstruction lies within 0.1 J/m² of this one, which is too near to tell which would form. It has a height of 1.95 Å. It has a barrier of 4.43 eV.", "The face's reconstructions come from short searches, so the film or the bare face may prefer yet another."], "why_null": "Values of ceramic_surface_energy_mean_of_both_faces_J_per_m2 that aren't known to be sound are left out."}, "run_times": ["search of a film's placings with PET-MAD (80 atoms): 75 s on 16 vCPUs (AMD EPYC).", "r²SCAN+rVV10 relaxation of a slab, 5 runs (32 to 80 atoms): 64 to 320 s each on 16 vCPUs (AMD EPYC, Intel Xeon).", "r²SCAN+rVV10 single point of a bare slab, 2 runs (48 atoms): 20 to 36 s each on 16 vCPUs (AMD EPYC, Intel Xeon).", "r²SCAN+rVV10 single point of a bare film in the DFT code, 2 runs (32 atoms): 48 to 76 s each on 16 vCPUs (Intel Xeon).", "r²SCAN+rVV10 single point of a joined cell, 2 runs (80 atoms): 41 to 49 s each on 16 vCPUs (AMD EPYC).", "r²SCAN+rVV10 single point of a crystal (12 atoms): 40 s on 16 vCPUs (Intel Xeon).", "HSE06 single point of a crystal (12 atoms): 16 s on 16 vCPUs (Intel Xeon).", "search of a film's placings with PET-MAD (80 atoms): 48 s on 16 vCPUs (Intel Xeon).", "r²SCAN+rVV10 relaxation of a joined cell (80 atoms): 195 s on 16 vCPUs (AMD EPYC).", "r²SCAN+rVV10 relaxation of a bare slab, 2 runs (48 atoms): 39 to 105 s each on 16 vCPUs (AMD EPYC, Intel Xeon).", "r²SCAN+rVV10 relaxation of a bare film in the DFT code, 2 runs (32 atoms): 59 to 190 s each on 16 vCPUs (AMD EPYC, Intel Xeon)."]}